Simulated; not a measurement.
{"formula": "CsAu", "space_group": "Pm-3m", "property": "relaxed structure and ground state", "method": {"name": "vdW-DF2", "program": "VASP 6.6.1", "in_general": "The crystal is relaxed with density functional theory in VASP, a plane-wave PAW code, using vdW-DF2, a nonlocal van der Waals functional, with spin. DFT starts from a learned potential's guess (PET-MAD or PET-OMat) where that lies near the starting structure, and from the starting structure too where the guess goes far. A few collinear magnetic orders are tried wherever a moment survives, and the relaxation keeps the starting symmetry unless such an order lowers it. All this is at 0 K, for perfectly ordered crystals, without zero-point energy, spin–orbit coupling or a Hubbard U. VASP gives the energies, forces and stresses, and our own optimiser moves the atoms and the cell, with the stress corrected for the finite cutoff."}, "structure": {"cell": {"a": 4.452}, "sites": [["Cs", "1a", 0, 0, 0], ["Au", "1b", 0.5, 0.5, 0.5]], "relaxed_in": "vdW-DF2", "starting_structure": "a measured one from the Crystallography Open Database", "before_relaxation": {"space_group": "Pm-3m", "cell": {"a": 4.258}, "sites": [["Cs", "1a", 0, 0, 0], ["Au", "1b", 0.5, 0.5, 0.5]]}}, "values": {"volume_Å3_per_atom": 44.11, "density_g_per_cm3": 6.21, "formation_energy_eV_per_atom": -0.798, "band_gap_eV": 1.26, "least_direct_gap_eV": 2.02, "magnetic_order": "none"}, "measured": ["Measured at 293 K: a = 4.258 Å (Zachwieja, Zeitschrift für anorganische und allgemeine Chemie 619, 1095, 1993; COD 1517937). The relaxed volume is 14.3% larger."], "notes_on_the_results": {"notes": ["Relaxed CsAu: space group Pm-3m, 2 atoms in the primitive cell, 44.11 Å³ per atom, 6.21 g/cm³", "Neighbours: Cs has 8 Au at 3.86 Å and 6 Cs at 4.45 Å. Au has 8 Cs at 3.86 Å [cube].", "Formation energy: −0.798 eV per atom, from bcc Cs (space group Im-3m) and fcc Au (space group Fm-3m).", "Magnetism: no moments survive from a start with parallel spins.", "Band gap (vdW-DF2): 1.26 eV, indirect, from R to X. The least direct gap is 2.02 eV, at R."]}, "run_times": {"this_calculation": ["VASP, vdW-DF2 single point (2 atoms, 54 k-points, spin-polarised, light settings): 15 s on 16 vCPUs (Intel Xeon).", "The learned potential PET-OMat, finite-difference Hessian to precondition DFT's relaxation, 2 runs (2 atoms): 8 to 9 s each on 4 vCPUs (AMD EPYC).", "VASP, vdW-DF2 relaxation, 2 runs (2 atoms): 38 s (54 k-points, 4 steps) and 51 s (256 k-points, 3 steps) on 16 vCPUs (Intel Xeon).", "VASP, vdW-DF2 single point with band energies (2 atoms, 5×5×5 k-mesh, bands at 88 k-points): 34 s on 16 vCPUs (AMD EPYC).", "Together these used 38 vCPU-minutes."]}}